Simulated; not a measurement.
{"formula": "NaSc(SeO3)2", "space_group": "Pnma", "property": "each d shell's own U and V, and the gap and moments with them", "method": {"name": "linear response for U and V, starting from the crystal as relaxed in r²SCAN", "program": "dft", "settings": {"element": "Sc"}, "run_in": "PBEsol+U+V", "as_run": ["The DFT code calculated U and V by linear response in PBEsol, without spin and with no atom moved, and repeated that until they were self-consistent."], "by_quantity": ["band gap: PBEsol with its own U and V"], "in_general": "U, the repulsion within a d shell, and V, that with the ligands' p shells, come from their occupations' response to shifted levels, self-consistently in PBEsol, on the ground state's structure and magnetic order. A U belongs to its functional and orbitals, here the 2+ ions'. Gaps missed measured ones by 0.7 eV on average. A 3d oxide's valence top can be falsely O p, as in LiCoO₂. The DFT code calculates the states, their responses and each U and V. Our own scripts take means, gaps and orbitals' shares from its outputs, and the middle of any V that it gives only as a range.", "caveats": ["U and V are calculated, but the orbitals on which they act were chosen here partly for giving gaps nearer to some measured ones, perhaps including this crystal's."]}, "notes": ["The DFT code calculated U and V by linear response in PBEsol, without spin and with no atom moved, and repeated that until they were self-consistent."], "structure": {"cell": {"a": 12.793, "b": 5.497, "c": 8.149}, "sites": [["Na", "4c", 0.1073, 0.25, 0.0129], ["Sc", "4c", 0.4008, 0.25, 0.2008], ["Se", "4c", 0.2081, 0.25, 0.4952], ["Se", "4c", 0.4293, 0.25, 0.7826], ["O", "4c", 0.336, 0.25, 0.4383], ["O", "4c", 0.476, 0.25, 0.9766], ["O", "8d", 0.0037, 0.5131, 0.1974], ["O", "8d", 0.2102, 0.0079, 0.625]], "relaxed_in": "r²SCAN", "starting_structure": "a measured one from the Crystallography Open Database"}, "values": {"mean_U_by_linear_response_in_eV": 5.2, "mean_V_to_the_ligands_by_linear_response_in_eV": 1.34, "band_gap_by_PBEsol+U+V_in_eV": 4.04, "largest_moment_of_an_atom_by_PBEsol+U+V_in_μB": 0, "d_share_of_the_valence-band_top_by_PBEsol+U+V_in_%": 1}, "notes_on_the_results": {"notes": ["U: Sc 5.20 eV. V: Sc–O 1.26 eV at 2.06 Å and 1.38 eV at 2.12 Å, with 1.33 eV at lengths between.", "Raising the d levels of one Sc atom drives electrons out of its shell at 0.169 per eV with the potential held, and at 0.0985 once the other electrons have responded. U is roughly the difference of those two rates' reciprocals.", "Occupations of the natural d orbitals, out of 1: Sc, 1.05 electrons, 0.17 × 2, 0.06 × 3 of each spin.", "Band gap: U and V give 4.04 eV, the same U alone gives 4.04 eV, and plain PBEsol gives 3.85 eV.", "Within 0.3 eV of the k-mesh's band edges, the valence band is 73% O p and 12% Se p, and the conduction band 48% Se p, 24% O p, 8% Sc d and 20% other orbitals. Here d is counted on the 2+ ions' orbitals, and the other orbitals are all the rest, such as s bands and the other cations' empty shells."]}, "run_times": {"this_calculation": ["PBEsol+U+V self-consistent Hubbard parameters by DFPT with ground states and bands (40 atoms, 4 k-points, 4-point q-mesh): 7.2 min on 32 vCPUs (AMD EPYC)."]}}